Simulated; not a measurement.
{"formula": "Np(PO4)F2", "space_group": "Pmmn", "property": "Bader charges", "method": {"name": "r²SCAN+rVV10, with Bader's analysis of the density", "program": "our DFT code", "known_error": "In our tests on over 100 crystals, our DFT code's and VASP's mean charges of an element differed by 0.01 e in the median, and by about 0.3 e at most, in perchlorates, where our DFT code's match a calculation with all the electrons."}, "notes": ["A Bader charge is not an oxidation state: in a salt it's usually smaller, and in an alloy it also counts how the atoms share the space.", "Our own script averages the atoms' charges, and gives any maximum of the density on a bond between two like atoms of a non-metal or metalloid to those atoms.", "The values leave out spin–orbit coupling.", "The remaining notes are on the crystal's structure and ground state.", "A partly filled 5f shell has several states in r²SCAN, and a calculation can end in one that is up to 0.1 eV per atom above the lowest, with another gap and another ranking of the magnetic orders.", "The ground state's moments on neptunium are the spins alone, without the orbital moments that spin–orbit coupling brings. The real moments on neptunium, and their order, may be quite different, or they may vanish.", "r²SCAN puts the filled 5f levels of neptunium too high and the empty ones too low, so the real gap may be much wider than r²SCAN's, as it was by 1.5 to 2 eV in our tests of three dioxides.", "r²SCAN+rVV10 can choose the wrong magnetic order, or give one to a crystal that really has none."], "caution": "The crystal's structure or ground state is in some doubt; see the notes after the results.", "values": {"mean_charges_e": {"Np": 2.97, "P": 3.9, "O": -1.43, "F": -0.59}, "mean_basin_volumes_Å3": {"Np": 15.4, "P": 2.8, "O": 16.9, "F": 17.4}}, "structure": {"origin_choice": 2, "cell": {"a": 5.522, "b": 6.891, "c": 7.066}, "sites": [["Np", "2a", 0.25, 0.25, 0.2455], ["P", "2b", 0.25, 0.75, 0.0955], ["O", "4e", 0.25, 0.5679, 0.2163], ["O", "4f", 0.5232, 0.25, 0.0336], ["F", "4f", -0.0007, 0.25, 0.4508]], "relaxed_in": "r²SCAN+rVV10", "starting_structure": "a calculated one from the Alexandria database"}, "ground_state": {"method": "r²SCAN+rVV10", "program": "our DFT code", "energy_above_hull_meV_per_atom": 78, "magnetic_order": "ferromagnetic", "kind_of_order_is_decided_in_this_method": false}, "notes_on_the_results": {"notes": ["The basins leave out 10% of the cell, where the density is under 0.001 electrons per bohr³.", "The remaining notes are on the crystal's structure and ground state.", "The magnetic order is undecided, since the lowest states are too close to rank with confidence."]}, "run_times": {"this_property": ["Our DFT code, r²SCAN+rVV10 single point with Bader charges (16 atoms, 192 k-points, spin-polarised): 38 s on 16 vCPUs (AMD EPYC)."]}}